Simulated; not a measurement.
{"formula": "USi3", "space_group": "Pm-3m", "property": "relaxed structure and ground state", "method": {"name": "vdW-DF2", "program": "VASP 6.6.1", "in_general": "The crystal is relaxed with density functional theory in VASP, a plane-wave PAW code, using vdW-DF2, a nonlocal van der Waals functional, with spin. DFT starts from a learned potential's guess (PET-MAD or PET-OMat) where that lies near the starting structure, and from the starting structure too where the guess goes far. A few collinear magnetic orders are tried wherever a moment survives, and the relaxation keeps the starting symmetry unless such an order lowers it. All this is at 0 K, for perfectly ordered crystals, without zero-point energy, spin–orbit coupling or a Hubbard U. VASP gives the energies, forces and stresses, and our own optimiser moves the atoms and the cell, with the stress corrected for the finite cutoff.", "caveats": ["Spin–orbit coupling, which is left out, splits the 5f bands of uranium, and DFT can miss strong correlation in them, so the real states at the Fermi level may be quite different."]}, "notes": ["Uranium has no stable isotope, so this crystal is radioactive."], "structure": {"cell": {"a": 4.163}, "sites": [["U", "1a", 0, 0, 0], ["Si", "3c", 0, 0.5, 0.5]], "relaxed_in": "vdW-DF2", "starting_structure": "a measured one from the Crystallography Open Database", "before_relaxation": {"space_group": "Pm-3m", "cell": {"a": 4.036}, "sites": [["U", "1a", 0, 0, 0], ["Si", "3c", 0, 0.5, 0.5]]}}, "values": {"volume_Å3_per_atom": 18.04, "density_g_per_cm3": 7.42, "formation_energy_eV_per_atom": -0.067, "band_gap_eV": 0.0, "magnetic_order": "none"}, "measured": ["Measured at an unlisted temperature: a = 4.036 Å (Fiz.-Khim. Splavov Tugoplavkikh Soedin. Toriem Uranom, page 123, 1972; COD 1539619). The relaxed volume is 9.7% larger."], "notes_on_the_results": {"notes": ["Relaxed USi₃: space group Pm-3m, 4 atoms in the primitive cell, 18.04 Å³ per atom, 7.42 g/cm³", "Neighbours: U has 12 Si at 2.94 Å [cuboctahedron]. Si has 4 U at 2.94 Å and 8 Si at 2.94 Å [cuboctahedron].", "Formation energy: −0.067 eV per atom, from α-U (space group Cmcm) and Si (space group Fd-3m).", "Magnetism: no moments survive from a start with parallel spins.", "Band gap (vdW-DF2): none, so it is a metal. The density of states at the Fermi level, averaged over about 0.1 eV, is 0.84 per eV per atom. Spin–orbit coupling, which is left out, splits the 5f bands of uranium, and DFT can miss strong correlation in them, so the real states at the Fermi level may be quite different."]}, "run_times": {"this_calculation": ["VASP, vdW-DF2 single point (4 atoms, 5×5×5 k-mesh, spin-polarised, light settings): 19 s on 16 vCPUs (AMD EPYC).", "The learned potential PET-OMat, finite-difference Hessian to precondition DFT's relaxation, 2 runs (4 atoms): 7 s each on 4 vCPUs (Intel Xeon).", "VASP, vdW-DF2 relaxation, 2 runs (4 atoms, 3 steps): 45 s (7×7×7 k-mesh) and 63 s (1,458 k-points) on 16 vCPUs (AMD EPYC).", "VASP, vdW-DF2 single point with band energies (4 atoms, 686 k-points, bands at 78 k-points): 26 s on 16 vCPUs (Intel Xeon).", "Together these used 42 vCPU-minutes."]}}